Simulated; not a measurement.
{"formula": "Cu2MnTi3Se8", "space_group": "R-3m", "property": "orbital make-up of the electronic states", "method": {"name": "r²SCAN, with Löwdin's projections of the states", "program": "our DFT code", "known_error": "In our tests on 61 crystals, our DFT code and VASP agreed within 0.05 eV on a centre and 1 point on a share nine times in ten, but another choice of orbitals often changes a share by 10 to 60% of itself, and typically moves a centre by 0.1 eV, or by 0.3 for an early metal's d and 0.7 for a metal's p."}, "notes": ["Our DFT code projects the states on free atoms' orbitals, made orthogonal by Löwdin's method, and our own script averages over energy, so counts and shares are approximate.", "A shell's centre is the mean energy of the middle 80% of its filled states, over all its element's atoms, and its marks are the means around their 10% and 90% points. Its count includes its share of the bonds, so a formally empty shell has one too.", "Energies are from the Fermi level, and states are counted down to −12 eV, or −17 for Ti 3d and Se 4p. A shell may have gaps between its marks, so its centre is a mean and needn't be a level. Weight in a distant band can pull a mark far out, and the centre too.", "Densities of states are of both spins, and are converged to about 5%, except beside narrow peaks and in dips. Those at the Fermi level are averaged over about 0.1 eV, so beside a steep edge they take in its tail.", "The rest of the states lies in shells that aren't named, such as most elements' outer s, or in no orbital, as between the atoms. Most metals' empty p shells aren't projected on, so their neighbours' counts and shares take in part of that weight.", "These states are calculated without spin–orbit coupling, which would split Se 4p.", "The remaining notes are on the crystal's structure and ground state.", "Without a U, r²SCAN can turn an insulating sulfide or selenide with moments into a metal, as r²SCAN did GaV₄S₈ in our tests, though most such metals had no gap in HSE06 either.", "r²SCAN can give a metal moments that are too large, or that the real one lacks, and can choose the wrong order."], "structure": {"cell": {"a": 7.384, "c": 18.583}, "sites": [["Cu", "6c", 0, 0, 0.3753], ["Mn", "3a", 0, 0, 0], ["Ti", "9d", 0.5, 0, 0.5], ["Se", "6c", 0, 0, 0.2462], ["Se", "18h", 0.1599, 0.8401, 0.0867]], "relaxed_in": "r²SCAN", "starting_structure": "a calculated one, made by putting other elements into a structure from the Materials Project or the Crystallography Open Database and relaxing it with the learned potential PET-OMat"}, "values": {"filled_shells": {"Cu 3d": {"electrons_per_atom": 9.7, "centre_eV": -2.42, "lower_mark_eV": -4.0, "upper_mark_eV": -1.3}, "Mn 3d": {"electrons_per_atom": 5.3, "centre_eV": -3.43, "lower_mark_eV": -4.7, "upper_mark_eV": -1.5}, "Ti 3d": {"electrons_per_atom": 2.6, "centre_eV": -2.9, "lower_mark_eV": null, "upper_mark_eV": -0.6}, "Se 4p": {"electrons_per_atom": 4.7, "centre_eV": -3.5, "lower_mark_eV": -5.4, "upper_mark_eV": -1.4}}, "states_at_the_fermi_level_per_eV_per_atom": 0.28, "mean_states_per_eV_per_atom_in_ranges_from_the_fermi_level": {"−1.5 to 0 eV": 0.47, "−0.3 to 0 eV": 0.28, "0 to 0.3 eV": 0.37, "0 to 1.5 eV": 0.83}, "shares_at_the_fermi_level_percent": {"Ti 3d": 56, "Se 4p": 27, "Mn 3d": 6, "Cu 3d": 5, "the rest": 6}, "states_at_the_fermi_level_per_eV_per_atom_of_its_element": {"Cu 3d": 0.1, "Mn 3d": 0.22, "Ti 3d": 0.74, "Se 4p": 0.13}}, "ground_state": {"method": "r²SCAN", "program": "our DFT code", "energy_above_hull_meV_per_atom": 10, "magnetic_order": "ferromagnetic"}, "notes_on_the_results": {"notes": ["Part of Ti 3d lies far down, among the s bands, which pull its lower mark down to −7.1 eV, so that isn't given as a value.", "Within 1.5 eV of the Fermi level the density of states, per eV and atom and averaged over about 0.1 eV, is highest (1.44) at +0.95 eV. It stays above half of that from +0.63 to +1.43 eV. Within 1.5 eV of the Fermi level it is lowest (0.24) at −0.30 eV."]}, "run_times": {"this_property": ["Our DFT code, r²SCAN single point with density of states (14 atoms, 6×6×6 k-mesh, 11×11×11 k-mesh for the density of states, spin-polarised): 4.0 min on 16 vCPUs (Intel Xeon)."]}}